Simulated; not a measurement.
{"formula": "BaTm2O4", "space_group": "Pnma", "property": "effective masses", "method": {"name": "r²SCAN without spin–orbit coupling or phonons, as the bare bands' conductivity masses, averaged over each edge's carriers at 300 K", "program": "Our DFT code and BoltzTraP2 26.3.1", "known_error": "We have no test with 4f electrons in the core, and in our tests against HSE06 with spin–orbit coupling, r²SCAN's mean masses were 8% off for the electrons of 12 semiconductors and 13% off for the holes of nine, which were mostly too light."}, "notes": ["A carrier's mass is the harmonic mean over directions.", "The distance to the next band is the least at one k-point, among the states within 0.1 eV of the edge.", "Real 4f levels, which are left out, can lie within the gap, and then take the place of a band edge.", "The remaining notes are on the crystal's structure and ground state.", "Tm is calculated as trivalent, with its 4f electrons held in the core, so their moment and levels are left out. Its PAW file is pslibrary's, regenerated with an added f projector that was set by agreement with VASP.", "Tm's empty 4f level may really lie below the conduction band, and narrow the gap.", "The gap in r²SCAN is usually too narrow, unless a real 4f level lies inside it."], "caution": "The crystal's structure or ground state is in some doubt; see the notes after the results.", "structure": {"cell": {"a": 10.304, "b": 3.39, "c": 11.943}, "sites": [["Ba", "4c", 0.2466, 0.25, 0.1497], ["Tm", "4c", 0.0725, 0.25, 0.3894], ["Tm", "4c", 0.0781, 0.25, 0.892], ["O", "4c", 0.0695, 0.25, 0.5737], ["O", "4c", 0.2908, 0.25, 0.8453], ["O", "4c", 0.3866, 0.25, 0.5176], ["O", "4c", 0.4808, 0.25, 0.2828]], "relaxed_in": "r²SCAN", "starting_structure": "a calculated one from the Materials Project"}, "values": {"electron_mass_mₑ": 0.62, "electron_masses_by_direction_mₑ": {"along b": 0.35, "along c": 0.9, "along a": 1.1}, "electron_density_of_states_mass_mₑ": 0.69, "effective_density_of_conduction_states_at_300_K_per_cm3": 1.4e+19, "conduction_bottom_at": "Γ", "distance_to_the_next_conduction_band_eV": 0.41, "hole_mass_mₑ": 2.7, "hole_masses_by_direction_mₑ": {"along c": 2.0, "along b": 2.2, "along a": 5.9}, "hole_density_of_states_mass_mₑ": 3.1, "effective_density_of_valence_states_at_300_K_per_cm3": 1.4e+20, "valence_top_at": "Γ", "distance_to_the_next_valence_band_eV": 0.0}, "ground_state": {"method": "r²SCAN", "program": "our DFT code", "energy_above_hull_meV_per_atom": 0, "magnetic_order_without_4f_moments": "none"}, "notes_on_the_results": {"notes": ["The remaining notes are on the crystal's structure and ground state.", "Learned potentials relaxed some other structures of this formula and put them higher, and DFT didn't calculate them, so one may still be lower."]}, "run_times": {"this_property": ["Our DFT code, r²SCAN single point with band energies, 6 runs (28 atoms, 24 k-points): from 18 s (bands at 36 k-points) to 64 s (bands at 320 k-points) on 16 vCPUs (AMD EPYC), summing to 4.2 min.", "BoltzTraP2, band interpolation and Boltzmann transport (28 atoms, 12 bands, 536 irreducible k-points): 13 s on 4 vCPUs (Intel Xeon).", "Together these used 67 vCPU-minutes."]}}